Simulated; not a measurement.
{"formula": "YbSiF7", "space_group": "P2_1", "property": "effective masses", "method": {"name": "r²SCAN without spin–orbit coupling or phonons, as the bare bands' conductivity masses, averaged over each edge's carriers at 300 K", "program": "The DFT code and BoltzTraP2 26.3.1"}, "notes": ["A carrier's mass is the harmonic mean over directions.", "The distance to the next band is the least at one k-point, among the states within 0.1 eV of the edge.", "A density-of-states mass is that of one band with both spins which would hold as many carriers.", "Spin–orbit coupling on its heavy atoms can change the masses markedly.", "The moments are held in their order, which a real crystal may have lost at 300 K. Another order, even of nearly the same energy, can halve or double a heavy mass.", "Values are capped at 50 mₑ. A heavier mass is only rough, and the interpolation's noise can make it far too light.", "The remaining notes are on the crystal's structure and ground state.", "r²SCAN binds trivalent Yb too weakly, by about 0.6 eV for each Yb atom beyond its usual error, and divalent YbCl₂ by 0.4, in our tests against measurement. It also puts Yb's filled 4f levels too high, which narrows the gap of a compound of divalent Yb or closes it.", "Beside the open 4f shell of trivalent Ce, Eu or Yb, the gap in r²SCAN usually opens at the 4f levels, and was 4 to 8 times too narrow in our tests on five oxides.", "With spin–orbit coupling a gap in r²SCAN is usually too narrow, so it needn't be nearer the real one than the gap without.", "r²SCAN can choose the wrong magnetic order, or give one to a crystal that really has none."], "caution": "Some of these results are doubtful; see the notes after them.", "values": {"electron_mass_mₑ": "over 50", "electron_masses_by_direction_mₑ": {"along b": "over 50", "at 10° from the normal to the ab plane": "over 50", "at 10° from a": "over 50"}, "electron_density_of_states_mass_mₑ": 27, "effective_density_of_conduction_states_at_300_K_per_cm3": 3.5e+21, "conduction_bottom_at": "Γ", "distance_to_the_next_conduction_band_of_its_spin_eV": 0.0, "distance_to_the_conduction_bottom_of_the_other_spin_eV": "over 5", "hole_mass_mₑ": "over 50", "hole_masses_by_direction_mₑ": {"along b": "over 50", "along c": "over 50", "normal to the bc plane": "over 50"}, "hole_density_of_states_mass_mₑ": 36, "effective_density_of_valence_states_at_300_K_per_cm3": 5.3e+21, "valence_top_at": "Γ", "distance_to_the_next_valence_band_of_its_spin_eV": 0.0, "distance_to_the_valence_top_of_the_other_spin_eV": 0.9}, "structure": {"cell": {"a": 5.662, "b": 5.156, "c": 7.615, "beta": 102.03}, "sites": [["Yb", "2a", 0.1629, 0, 0.1891], ["Si", "2a", 0.308, 0.0178, 0.7206], ["F", "2a", 0.0873, 0.7952, 0.7115], ["F", "2a", 0.1006, 0.2606, 0.7], ["F", "2a", 0.0908, 0.6426, 0.0353], ["F", "2a", 0.2686, 0.0064, 0.4955], ["F", "2a", 0.3534, 0.0343, 0.9465], ["F", "2a", 0.4747, 0.2859, 0.2607], ["F", "2a", 0.4791, 0.7474, 0.2769]], "relaxed_in": "r²SCAN", "starting_structure": "a guess, made by putting other elements into another crystal's structure, and relaxing or resizing it with learned potentials"}, "ground_state": {"method": "r²SCAN", "program": "dft", "energy_above_hull_meV_per_atom": 0, "magnetic_order": "ferromagnetic", "kind_of_order_is_decided_in_this_method": false}, "notes_on_the_results": {"notes": ["Electrons, whose edge lies at Γ: 150 mₑ along b, 470 at 10° from the normal to the ab plane and 990 at 10° from a, with a harmonic mean of 310. Their density-of-states mass, that of one band with both spins which would hold as many carriers as all their valleys do, is 26.8 mₑ. At the edge's own wavevector, the next band of its spin lies 0.06 eV higher. Among the states within 0.1 eV of the edge, that vertical distance falls to zero. The other spin's edge lies about 6.46 eV higher.", "Holes, whose edge lies at Γ: 390 mₑ along b, 410 along c and 2100 normal to the bc plane, with a harmonic mean of 550. Their density-of-states mass, that of one band with both spins which would hold as many carriers as all their valleys do, is 35.5 mₑ. At the edge's own wavevector, the next band of its spin lies 0.02 eV lower. Among the states within 0.1 eV of the edge, that vertical distance falls to zero. The other spin's edge lies about 0.90 eV lower.", "The gap of these bands, 1.17 eV, is well under HSE06's, 6.27, so their edges may be other states than the real ones, or have other shapes.", "The remaining notes are on the crystal's structure and ground state.", "The magnetic order is undecided, since the lowest states are too close to rank with confidence."], "on_the_method": {"known_error": "We have no test on magnets or on bands as narrow as its electrons' and holes', whose masses depend strongly on the functional, and whose real carriers often hop as small polarons."}}, "run_times": {"this_property": ["r²SCAN single point with band energies, 4 runs (18 atoms, 210 k-points, spin-polarised): from 50 s to 3.7 min (both of those: bands at 320 k-points) on 16 vCPUs, summing to 6.5 min.", "BoltzTraP2, band interpolation and Boltzmann transport (18 atoms, 8 bands, 76 irreducible k-points): 3 s on 4 vCPUs (AMD EPYC).", "Together these used 1.7 vCPU-hours."]}}